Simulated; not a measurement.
{"formula": "Sc4Rh7Ge6", "space_group": "Im-3m", "property": "electron–phonon coupling and superconductivity", "method": {"name": "Harmonic phonons and their coupling to the electrons by linear response in r²SCAN, without spin–orbit coupling, and then the isotropic Eliashberg equations, with an assumed μ* of 0.13, the conventional value (arXiv:cond-mat/9604124), which we take at the phonons' root mean square energy", "program": "dft", "known_error": "In our tests on 39 superconductors it gave 0.3 to 5.5 times the measured transition temperature, and typically 1.3 times, on 20 its λ was typically 1.5 times the value inferred from experiment, and a few metals that hardly superconduct, or don't, got transitions of up to 12 K."}, "notes": ["The mesh of phonons stands for a supercell 14 Å wide. The electrons' smearing of 0.4 eV, with which the phonons were calculated, can hide a weak charge-density wave. For the sums over the Fermi surface, the phonons and their coupling were interpolated onto a much denser mesh.", "A transition temperature of zero means that none was found down to 0.1 K."], "caution": "Some of these results are doubtful; see the notes after them.", "values": {"electron_phonon_coupling_lambda": 0.31, "lambda_by_the_element_that_moves": {"Sc": 0.08, "Rh": 0.13, "Ge": 0.1}, "three_lowest_branches_share_of_lambda_percent": 7, "most_strongly_coupled_share_of_the_zone_that_gives_half_of_lambda_percent": 44, "superconducting_temperature_K": 0.0, "superconducting_temperature_at_other_mu_star_K": {"0.10": 0.13, "0.16": 0}, "superconducting_temperature_anisotropic_K": 0.0, "sommerfeld_coefficient_with_phonon_enhancement_mJ_per_K2_per_mol_of_formula_units": 25, "states_of_both_spins_at_fermi_level_per_eV_per_atom": 0.48, "plasma_energy_eV": 2.9, "root_mean_square_fermi_speed_1e6_m_per_s": 0.32, "coupling_weighted_logarithmic_mean_phonon_energy_meV": 19, "coupling_weighted_root_mean_square_phonon_energy_meV": 21, "lambda_times_mean_square_phonon_energy_meV2": 130, "phonon_energy_below_which_half_of_lambda_lies_meV": 19, "highest_phonon_energy_meV": 35}, "structure": {"cell": {"a": 8.122}, "sites": [["Sc", "8c", 0.25, 0.25, 0.25], ["Rh", "2a", 0, 0, 0], ["Rh", "12d", 0.25, 0, 0.5], ["Ge", "12e", 0.3152, 0, 0]], "relaxed_in": "r²SCAN", "starting_structure": "a calculated one from the Materials Project"}, "ground_state": {"method": "r²SCAN", "program": "dft", "energy_above_hull_meV_per_atom": 0, "magnetic_order": "none"}, "notes_on_the_results": {"notes": ["The density of states is averaged over much less than 0.1 eV, and a mean over that range differs from it.", "With an eighth of the points on the mesh for the Fermi surface, λ comes out 1% higher. The full mesh's density of states is within 3% of the converged one. The phonons' own mesh wasn't refined."]}, "run_times": {"this_property": ["r²SCAN single point, 2 runs (17 atoms): 16 s (7×7×7 k-mesh) and 23 s (32 k-points) on 4 vCPUs (Intel Xeon).", "r²SCAN relaxation (17 atoms, 6×6×6 k-mesh, 3 steps): 10 s on 16 vCPUs (Intel Xeon).", "r²SCAN DFPT electron–phonon coupling with its ground state, Boltzmann resistivity and Eliashberg equations (17 atoms, 4×4×4 k-mesh, 2×2×2 q-mesh, 12×12×12 fine k- and q-mesh): 19 min on 60 vCPUs (Intel Xeon).", "Together these used 19 vCPU-hours."]}}